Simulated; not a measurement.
{"formula": "Ta3Se2", "space_group": "Aem2", "property": "spin–orbit splittings at the band edges", "method": {"name": "r²SCAN with spin–orbit coupling", "program": "dft", "known_error": "In our tests on 11 semiconductors with no atom heavier than tellurium, r²SCAN's split-off energies were typically 5% under the measured ones (in Carrier and Wei, arXiv:cond-mat/0403409), while its gaps are usually too narrow, and its spin splittings have had only one test against measurement (Sakano et al., arXiv:1205.3005)."}, "notes": ["The bands, and so the gap, were made self-consistent with spin–orbit coupling, with no atom moved.", "The ground state's gap with the coupling is from another run, whose band edges were sought in another way.", "The remaining notes are on the crystal's structure and ground state.", "The ground state's band edges weren't searched for again with spin–orbit coupling, so its gap with that may be too wide. The ground state's two gaps alone don't show whether spin–orbit coupling has inverted the bands."], "caution": "The crystal's structure or ground state is in some doubt; see the notes after the results.", "structure": {"cell": {"a": 7.687, "b": 18.006, "c": 5.716}, "sites": [["Ta", "4c", 0.004, 0.25, 0], ["Ta", "4c", 0.337, 0.25, 0.264], ["Ta", "8d", 0.1008, 0.1157, 0.2526], ["Ta", "8d", 0.2738, 0.172, 0.7477], ["Se", "8d", 0.1741, 0.0423, 0.876], ["Se", "8d", 0.4182, 0.1159, 0.3782]], "relaxed_in": "r²SCAN+rVV10", "starting_structure": "a guess, made by putting other elements into another crystal's structure, and relaxing or resizing it with learned potentials"}, "values": {"r²SCAN_gap_without_the_coupling_eV": 0.12, "r²SCAN_gap_with_the_coupling_eV": 0.0}, "ground_state": {"method": "r²SCAN+rVV10", "program": "dft", "energy_above_hull_meV_per_atom": 0, "magnetic_order": "none"}, "notes_on_the_results": {"notes": ["With the coupling any gap is under 0.05 eV in this functional, so there are no band edges to tell of.", "The remaining notes are on the crystal's structure and ground state.", "The crystal's relaxation moved far from the starting structure.", "The crystal's strongest bonds, judged by their lengths, formed layers before its relaxation, and now form a three-dimensional network.", "In r²SCAN+rVV10, a gap as narrow as this crystal's is often half the real one, or less."]}, "run_times": {"this_property": ["r²SCAN single point, 2 runs (20 atoms): 28 s (24 k-points) and 66 s (120 k-points) on 4 vCPUs (AMD EPYC).", "r²SCAN single point with band energies, 3 runs (20 atoms, 72 k-points): from 30 s (bands at 20 k-points) to 48 s (bands at 82 k-points) on 16 vCPUs (AMD EPYC), summing to 1.9 min.", "r²SCAN single point with band energies (20 atoms, 72 k-points, bands at 11 k-points): 58 s on 4 vCPUs (AMD EPYC).", "r²SCAN+SOC single point with band energies (20 atoms, 48 k-points, with a search for the band edges over many further k-points): 4.0 min on 16 vCPUs (AMD EPYC).", "Together these used 1.7 vCPU-hours."]}}